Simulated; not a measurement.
{"property": "capture of carriers at a defect's level", "host": "crystalline InGaZnO₄, with Ga and Zn ordered in rows", "formula": "InGaZnO4", "space_group": "P2/m", "defect": "Sn on a site of Ga next to a vacancy of Zn", "symbol": "Sn_Ga–v_Zn", "level": "(+2/+1)", "series": ["Capture at the levels of Sn_Ga–v_Zn in crystalline InGaZnO₄, with Ga and Zn ordered in rows", "Capture at the (+2/+1) level of Sn_Ga in crystalline InGaZnO₄, with Ga and Zn ordered in rows, alone and with a neighbouring defect", "Capture at the (+2/+1) level of v_Zn in crystalline InGaZnO₄, with Ga and Zn ordered in rows, alone and with a neighbouring defect"], "method": "Every value is calculated by DFT, and not measured, in our plane-wave PAW DFT code. Each is under its method's name: the screened hybrid HSE06; DD-r²SCAN, which is r²SCAN with a share of 1/ε∞ = 0.247 of unscreened exact exchange; the middle-range hybrid HISS; or plain r²SCAN, whose gap is too narrow. The cell has 168 sites, on r²SCAN's lattice, with one mean-value k-point and smooth cutoffs centred on 510 eV (HSE06 and HISS) and 540 eV (DD-r²SCAN and r²SCAN). Each charge's start came from a search of many sites, shapes and spins in r²SCAN and HSE06, on an earlier build. HSE06 relaxed those starts. To find two states that a downhill path joins, one charge's structure is then given the other charge and relaxed. Each method relaxed both states at those spins, and followed each along the line through the minima, with closed shells kept unpolarised. Lower electronic states were searched for at both minima's structures, and not at the other points. The points take a looser SCF tolerance than the default, which moved a test's energy by under 0.2 meV. Where the carrier leaves its orbital on the defect, the difference of the two curves is extended as a straight line. Levels have Kumagai and Oba's correction (Phys. Rev. B 89, 195205), and count from that method's own band edges. The ions beyond the cell are added, as a second vibration that a point charge displaces, to the relaxation energies, Huang–Rhys factors, light, barriers and cross-sections. Cross-sections follow Alkauskas, Yan and Van de Walle (Phys. Rev. B 90, 075202), on each method's anharmonic curves. All take HSE06's electron–phonon coupling with the bands within 26 meV of the edge, uncorrected for the cell's charge, and a point charge's Sommerfeld factor at HSE06's harmonic mean mass. That analysis is by our own code. There is no spin–orbit coupling, dispersion term, vibrational entropy or narrowing of the gap by vibrations.", "lab_check": {"result": "This kind missed most of the marks that were set before it was compared with measurements. Only its levels passed. The figures are HSE06's, mostly for Si, Ge and GaN, and no gate oxide or silicon nitride was checked.", "levels": "Passed in HSE06 and DD-r²SCAN, and missed in the other two. 55 of 57 were found, and missed by 0.13 eV on average (10% of the gap), and by up to 0.67. DD-r²SCAN's missed by 0.13, HISS's by 0.18 and r²SCAN's by 0.28. Differences within a host missed by 0.14 eV, which is 90% of their mean size, though those over 0.2 eV had the right sign in 93% of pairs. The only three in oxides (Ga₂O₃ and ZnO) were all about 0.4 eV too shallow (34 to 71% of their depth). HSE06's gaps of GaN and AlN are 8% too narrow, and the other hybrids' 5 to 16% too wide. Oxides' gaps may be further off.", "relaxation_energies": "Missed. 20 were too large by 0.17 eV on average (53% of the measured mean), as an offset and not a factor, and the other hybrids' were larger still. In GaN about 0.07 eV of that comes from how the measured ones are defined. Changes within a host were good to 28%, and those over 0.1 eV had the right sign in 96% of pairs. Ten phonon energies were 37% too low, largely as they leave out the ions beyond the cell.", "light": "Missed. All 16 energies were too low, by 0.45 eV on average (17%; DD-r²SCAN's missed by 12% and HISS's by 11%) and by up to 1.3 in ZnO, though changes over 0.2 eV within a host all had the right sign. Ten widths in GaN were within 11% on average, but their order was unreliable.", "cross_sections": "Missed badly. 30 of 44 got a value. The 16 that release under three times their relaxation energy were off by a median factor of 10, and by up to 10⁵. The other 14 were off by a median factor of about 6,000, and by up to 10¹⁰ or more, nearly all too low, as were all 7 at attractive centres.", "barriers": "Missed. The cross-sections' own had a value for only 11, which missed by 0.02 eV on average, or as much as their size. Of the 16 classical barriers on the curves, 8 were under 0.1 eV, and the rest were 0.12 to 2.3 eV. So a high barrier or a small cross-section here doesn't show that the real capture is slow."}, "known_error": "A random sample, of 69 levels of 25 defects, was repeated in HSE06 in a cell about twice as large, at one k-point. In gaps over 2 eV the levels moved by 0.3% of the gap on average, the relaxation energies by 1.5% of their mean and the barriers by 5% of theirs. In narrower gaps those were 1.3%, 7% and 27%, the last mostly in a few cases. Cross-sections typically moved under twofold, but at worst by over 10⁵ (in Ge). By the later, fuller set of those repeats, about one in nine distances between the minima, and one in seven Huang–Rhys factors, moved by 10% or more. Searching 26 crossings in all coordinates changed their barriers by about 20% of their mean, and lowered 5 by over 0.1 eV. In a small cell, VASP's HSE06 repeated 172 sums of the two relaxation energies to 0.3% of their mean in the wider gaps, and to 0.5% in the narrower. In one more it ended in another electronic state, and was 55% higher. A barrier that rests on an extended curve is rough. Searching 61 defects again, with three times the random moves, found a lower state at 7 of their 183 stable charges (4%).", "definitions": "Q is the mass-weighted distance along the straight line from the higher charge's minimum (x = 0) to the lower's (x = 1). A charge's relaxation energy is its energy at the other's structure above its own minimum. Its phonon energy is from the cell's curvature along Q about that minimum, and its Huang–Rhys factor counts the phonons in its relaxation. A barrier on the curves is the least classical energy at which the two states meet, with the carrier at its band's edge. Tunnelling or a crossing off the line can make a real activation energy far lower, and a repulsive centre's field adds to it. Marcus's is (released − λ)²/4λ, for the mean relaxation energy λ, where the two are within twofold. A capture is inverted if it releases more than the final charge's relaxation energy. Light's energies are vertical ones, between the level and that band's edge. They're given where they lie in the gap and both charges keep the carrier on the defect, and don't show that it glows. A width is at half height, for a Gaussian. It takes one vibration along the line for all those in the cell, and so is narrower than they would give wherever soft and stiff ones both take part. A cross-section is for direct capture by many phonons alone, into one final structure, and is the coefficient over √(3kT/m), with the density-of-states mass. It leaves out capture through excited or hydrogen-like states, other vibrations, Auger capture and light, so a real one can be far larger. The carrier is taken to be in its band, though many oxides trap holes by themselves. A host's atom between the sites, with an empty site beside it, has sometimes just swung aside by about 1 Å, with its bonds whole. A small v is a vacancy.", "notes_with_values_in_HSE06_unless_they_name_another_method": ["Some of these results are doubtful; see the notes after them."], "band_gap_eV": {"HSE06": 3.02, "DD-r²SCAN": 4.08, "HISS": 4.04, "r²SCAN": 1.79}, "level_above_valence_band_eV": {"HSE06": 1.05, "DD-r²SCAN": 1.61, "HISS": 1.58, "r²SCAN": 0.07}, "distance_between_the_minima_u½Å": {"HSE06": 3.15, "DD-r²SCAN": 3.19, "HISS": 3.16, "r²SCAN": 3.4}, "longest_move_of_an_atom_Å": {"HSE06": 0.27, "DD-r²SCAN": 0.29, "HISS": 0.26, "r²SCAN": 0.3}, "part_of_each_relaxation_energy_from_ions_beyond_the_cell_eV": 0.26, "states": [{"charge": 2, "net_spin_μB": 1, "structure_in_HSE06": "One O lies between the sites, with 1 O at 1.30 Å and 1 In at 2.37 Å. One Sn lies on a 5-fold site of Ga, with 5 O at 1.97 to 2.05 Å. A 5-fold site of Zn is empty, 1.33 Å from the O and 3.09 Å from the Sn. A 4-fold site of O is empty, 1.32 Å from the O and 4.81 Å from the Sn. The two empty sites are 1.98 Å apart. Those two atoms are 4.23 Å apart.", "relaxation_is_a_rough_one_from_an_extended_curve_in": "r²SCAN", "relaxation_energy_eV": {"HSE06": 1.3, "DD-r²SCAN": 1.46, "HISS": 1.57, "r²SCAN": 0.93}, "phonon_energy_meV": {"HSE06": 32, "DD-r²SCAN": 33, "HISS": 34, "r²SCAN": 25}, "Huang_Rhys_factor": {"HSE06": 36.0, "DD-r²SCAN": 40.0, "HISS": 43.0, "r²SCAN": 30.0}}, {"charge": 1, "net_spin_μB": 0, "structure_in_HSE06": "One O lies between the sites, with 1 O at 1.46 Å and 1 In at 2.10 Å. One Sn lies on a 5-fold site of Ga, with 5 O at 1.97 to 2.05 Å. A 5-fold site of Zn is empty, 1.49 Å from the O and 3.11 Å from the Sn. A 4-fold site of O is empty, 1.13 Å from the O and 4.84 Å from the Sn. The two empty sites are 1.98 Å apart. Those two atoms are 4.37 Å apart.", "relaxation_energy_eV": {"HSE06": 1.57, "DD-r²SCAN": 1.65, "HISS": 1.72, "r²SCAN": 1.33}, "phonon_energy_meV": {"HSE06": 34, "DD-r²SCAN": 35, "HISS": 37, "r²SCAN": 28}, "Huang_Rhys_factor": {"HSE06": 42.0, "DD-r²SCAN": 43.0, "HISS": 44.0, "r²SCAN": 42.0}}], "electron_capture": {"reaction": "Sn_Ga–v_Zn(+2) + e⁻ → Sn_Ga–v_Zn(+1)", "centre": "attractive", "energy_released_eV": {"HSE06": 1.97, "DD-r²SCAN": 2.47, "HISS": 2.47, "r²SCAN": 1.72}, "barrier_rests_on_an_extended_curve_in": "r²SCAN", "barrier_on_the_curves_eV": {"HSE06": 0.03, "HISS": 0.08, "r²SCAN": 0.03}, "Marcus's_barrier_eV": {"HSE06": 0.05, "DD-r²SCAN": 0.13, "HISS": 0.1, "r²SCAN": 0.08}, "emitted_light_eV": {"HSE06": 0.41, "DD-r²SCAN": 0.82, "HISS": 0.75, "r²SCAN": 0.39}, "its_width_at_0_K_eV": {"DD-r²SCAN": 0.59}, "absorbed_light_that_frees_the_carrier_eV": {"DD-r²SCAN": 3.93, "HISS": 4.04}, "doubts_on_the_cross_section": "In HSE06 and r²SCAN the curves cross close to the minimum at which the coupling was taken, where a coupling that is linear in the move vanishes, so the cross-section may be off tenfold or more, mostly by being too small. An attractive centre often captures much faster through its hydrogen-like states.", "direct_multiphonon_cross_section_at_300_K_cm²": {"HSE06": 5.4e-15, "DD-r²SCAN": 1.6e-15, "HISS": 2.3e-15, "r²SCAN": 7.8e-15}, "its_range_among_the_hybrids_in_decades": 0.5, "in_HSE06": {"coupling_eV_per_u½Å": 0.071, "coupling_taken_at": "Sn_Ga–v_Zn(+2)", "Sommerfeld_factor_at_300_K": 14.0, "coefficient_at_300_K_cm³_per_s": 1.3e-07, "cross_section_cm²": {"150 K": 7.5e-15, "450 K": 4.3e-15}, "its_activation_energy_near_300_K_eV": -0.01}}, "hole_capture": {"reaction": "Sn_Ga–v_Zn(+1) + h⁺ → Sn_Ga–v_Zn(+2)", "centre": "repulsive", "energy_released_eV": {"HSE06": 1.05, "DD-r²SCAN": 1.61, "HISS": 1.58, "r²SCAN": 0.07}, "barrier_rests_on_an_extended_curve_in": "HSE06, DD-r²SCAN and r²SCAN", "barrier_on_the_curves_eV": {"HSE06": 0.02, "DD-r²SCAN": 0.01, "HISS": 0.0}, "Marcus's_barrier_eV": {"HSE06": 0.03, "DD-r²SCAN": 0.0, "HISS": 0.0, "r²SCAN": 0.25}, "emitted_light_eV": {"DD-r²SCAN": 0.16}, "absorbed_light_that_frees_the_carrier_eV": {"HSE06": 2.61, "DD-r²SCAN": 3.26, "HISS": 3.29, "r²SCAN": 1.4}, "direct_multiphonon_cross_section_at_300_K_cm²": {"HSE06": 5.1e-19, "DD-r²SCAN": 1.3e-18, "HISS": 1.3e-18, "r²SCAN": 2.4e-22}, "its_range_among_the_hybrids_in_decades": 0.4, "in_HSE06": {"coupling_eV_per_u½Å": 0.0084, "coupling_taken_at": "Sn_Ga–v_Zn(+2)", "Sommerfeld_factor_at_300_K": 0.00055, "coefficient_at_300_K_cm³_per_s": 4.2e-12, "cross_section_cm²": {"150 K": 4.8e-20, "450 K": 1.5e-18}, "its_activation_energy_near_300_K_eV": 0.07}}, "agreement_between_methods": {"the_level_lies": {"in the gap's lower half": "HSE06, DD-r²SCAN, HISS and r²SCAN"}, "the_lower_barrier_on_the_curves_is": {"neither, within 0.05 eV or both too high": "HSE06", "the hole's": "DD-r²SCAN and HISS", "the electron's": "r²SCAN"}, "the_electron's_capture_is": {"inverted": "HSE06, DD-r²SCAN, HISS and r²SCAN"}, "the_hole's_capture_is": {"not inverted": "HSE06 and r²SCAN", "inverted": "DD-r²SCAN and HISS"}, "range_of_λ_among_the_hybrids_as_percent_of_its_mean": 14}, "atoms_in_HSE06": {"orbital_that_takes_the_carrier": "By Löwdin's projections at x = 0.5 and one k-point, which can make like atoms differ, it has 50% on O1 (mostly p) and 32% on O2 (mostly p), and 1% on the half of the atoms that is furthest from the defect.", "bonds_and_near_distances_that_change_most_Å_from_+2_to_+1": ["In2–O1 2.369 → 2.102", "O1–O3 3.465 → 3.726", "O1–O8 2.957 → 3.132", "O1–O2 1.304 → 1.461", "Zn1–O2 2.200 → 2.047", "O3–O2 2.901 → 3.008", "Ga1–O2 2.027 → 1.921", "Ga2–O12 2.285 → 2.209", "Ga3–O13 2.279 → 2.216"], "shortest_distances_between_a_vacancy's_neighbours_Å": ["O–O 1.30 → 1.46 (3.07 in the perfect crystal)", "O–O 2.93 → 2.96 (2.72 in the perfect crystal)", "O–O 2.90 → 3.01 (2.72 in the perfect crystal)", "O–O 3.00 → 3.02 (2.92 in the perfect crystal)", "O–O 2.98 → 3.06 (3.07 in the perfect crystal)", "O–O 2.96 → 3.13 (2.97 in the perfect crystal)"], "columns": "atom | place at x = 0, in Å from the defect's middle | move to x = 1, in Å | moments at x = 0 and 1, in μB | Bader charges likewise", "nearest_atoms": ["O1 | 0.55 -0.81 -0.87 | 0.01 0.13 -0.23 | 0.55 0.00 | -0.30 -0.66", "Sn1 | -0.14 1.54 2.57 | -0.01 0.01 0.01 | 0.00 0.00 | 2.53 2.54", "O2 | 1.36 -1.16 0.10 | 0.00 0.01 -0.07 | 0.35 0.00 | -0.48 -0.74", "O3 | -0.06 -0.43 2.52 | -0.03 0.02 0.03 | 0.01 0.00 | -1.30 -1.30", "O4 | 1.56 2.55 2.44 | 0.00 0.00 0.03 | 0.00 0.00 | -1.32 -1.33", "O5 | -1.85 2.56 2.50 | -0.02 0.01 0.02 | 0.00 0.00 | -1.33 -1.33", "O6 | -0.11 1.73 0.54 | -0.02 0.06 0.03 | 0.01 0.00 | -1.30 -1.30", "O7 | -0.16 1.55 4.62 | -0.01 0.01 0.01 | 0.00 0.00 | -1.32 -1.32", "O8 | -2.02 -1.41 0.47 | -0.02 -0.01 0.01 | 0.00 0.00 | -1.31 -1.31", "In1 | -1.99 -1.41 -2.96 | 0.05 0.00 0.06 | 0.00 0.00 | 1.95 1.95", "In2 | 1.58 -1.38 -2.92 | -0.02 0.01 0.10 | 0.02 0.00 | 1.97 1.97", "In3 | -0.20 1.71 -3.00 | 0.03 -0.05 0.09 | 0.00 0.00 | 1.95 1.95", "O9 | 1.39 0.56 -3.74 | 0.02 0.01 -0.03 | 0.00 0.00 | -1.28 -1.29", "O10 | -0.20 -2.18 -3.84 | 0.00 -0.02 -0.03 | 0.00 0.00 | -1.31 -1.32", "O11 | 1.48 -3.23 -1.83 | 0.01 -0.10 -0.04 | 0.02 0.00 | -1.29 -1.30", "Ga1 | 3.17 -0.26 0.14 | -0.09 -0.04 -0.03 | 0.01 0.00 | 1.99 1.99", "Zn1 | 1.42 -3.35 0.15 | -0.01 0.16 -0.04 | 0.02 0.00 | 1.37 1.37", "O12 | 1.40 -1.34 -6.12 | -0.01 0.00 -0.05 | 0.00 0.00 | -1.33 -1.33", "O13 | -0.25 1.52 -6.12 | 0.00 -0.01 -0.05 | 0.00 0.00 | -1.34 -1.34", "Ga2 | 1.40 -1.33 -8.41 | 0.00 0.00 0.02 | 0.00 0.00 | 1.99 1.99", "Ga3 | -0.24 1.52 -8.40 | 0.00 0.01 0.02 | 0.00 0.00 | 1.99 1.99"]}, "curves_in_HSE06": {"columns": "x | Q in u½Å | the cell's energy in eV above its own minimum, of Sn_Ga–v_Zn(+2) | of Sn_Ga–v_Zn(+1). Brackets mark a point that the curve leaves out, as one charge's electrons are changing their state there or before it, and a dash one that wasn't obtained.", "points": ["-1.40 | -4.39 | 2.603 | –", "-1.03 | -3.25 | 1.406 | (4.510)", "-0.68 | -2.15 | 0.607 | (3.372)", "-0.34 | -1.07 | 0.147 | 2.279", "0.00 | 0.00 | 0.000 | 1.307", "0.25 | 0.79 | 0.075 | 0.747", "0.50 | 1.57 | 0.296 | 0.337", "0.75 | 2.36 | 0.641 | 0.086", "1.00 | 3.15 | (1.036) | 0.000", "1.32 | 4.15 | (1.444) | 0.147", "1.65 | 5.18 | – | 0.609", "1.97 | 6.20 | – | 1.408", "2.31 | 7.26 | – | 2.603"]}, "host_crystal": {"primitive_cell_Å": ["6.6346 0.0248 0.0275", "-1.6479 2.8543 0.0000", "1.6985 0.9806 8.6074"], "supercell_matrix": [[-2, -3, 1], [0, 3, -1], [-1, -3, -1]], "nearest_image_Å": 13.2, "means_over_directions_in_r²SCAN": {"optical_permittivity": 4.05, "static_permittivity": 11.9, "mean_longitudinal_optical_phonon_meV": 70}, "masses_of_one_band_and_valley_in_HSE06": {"electron": {"density_of_states": 0.25, "harmonic_mean": 0.25}, "hole": {"density_of_states": 2.1, "harmonic_mean": 1.7}}}, "notes_on_the_results": {"notes_with_values_in_HSE06_unless_they_name_another_method": ["Sn_Ga–v_Zn(+1) is never the lowest charge (a negative U), by at least 0.06 eV: +2 and -1 are equal at 0.98 eV from the valence band's edge.", "In HSE06 the carrier changes its orbital on the defect between the minima. The curves keep to one orbital, so barriers beyond that change are less sure."]}, "run_times": ["HSE06 relaxation and search for lower electronic states in our DFT code, 3 runs (167 atoms): 25 to 35 s each on one H100.", "HSE06 in our DFT code: both charges' relaxations, the points of both curves, and the searches for lower electronic states (167 atoms): 260 s on one H100.", "HSE06 relaxation of the perfect supercell, and band edges in the primitive cell, in our DFT code (168 atoms): 20 s on one H200.", "HSE06 electron–phonon couplings with the band edges in our DFT code (167 atoms): 171 s on one H100.", "DD-r²SCAN in our DFT code: both charges' relaxations, the points of both curves, and the searches for lower electronic states (167 atoms): 300 s on one H100.", "DD-r²SCAN relaxation of the perfect supercell, and band edges in the primitive cell, in our DFT code (168 atoms): 27 s on one H200.", "HISS in our DFT code: both charges' relaxations, the points of both curves, and the searches for lower electronic states (167 atoms): 311 s on one H100.", "HISS relaxation of the perfect supercell, and band edges in the primitive cell, in our DFT code (168 atoms): 41 s on one H200.", "r²SCAN in our DFT code: both charges' relaxations, the points of both curves, and the searches for lower electronic states (167 atoms): 1,078 s on 32 vCPUs (AMD EPYC 9755).", "r²SCAN relaxation of the perfect supercell, and band edges in the primitive cell, in our DFT code (168 atoms): 18 s on 32 vCPUs (AMD EPYC)."]}